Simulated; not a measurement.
{"material": "amorphous SiO₂/largely crystalline HfO₂ with an oxide layer of 75% Al and 25% Nb", "family": "dipole layers between amorphous silica and largely crystalline hafnia", "design": {"dopant": "Nb", "codopant": "Al", "share": 75}, "added_cations_1e14_per_cm2": {"Al": 5.44, "Nb": 1.81}, "method": "Learned potentials made this structure. NEP89 quenched the two films, and PET-MAD relaxed them, and then, with every mass set to 25 u, melted the middle of the stack at 5000 K, held it at 3200 K for 4.5 ps, cooled it to 1400 K in 9 ps and then to 100 K, and relaxed it. r²SCAN at 500 eV (PAW, Γ point, dipole correction) then relaxed it for up to 12 steps, towards 0.12 eV/Å. Atoms tagged 0 stayed where the potentials put them, and those tagged 2 moved as one body. The undoped stacks' and crystalline oxides' values were calculated beforehand in the DFT code, with the same PAW files. A threshold shift is the vacuum step of a blank, which is the same stack with a layer of HfO₂, less this stack's.", "check_against_measurements": "This method missed its check: for six elements, differences between mean shifts were 0.32 V off, where 0.25 was allowed and predicting no change gives 0.44. That supports a large change's direction, and not its size. The other quantities are unchecked. Measured with Al alone, in other stacks: +40 mV for each 10¹⁴/cm² (Suarez-Segovia et al., IEEE Electron Device Letters), and +0.12 V for 0.56 nm of its oxide (Zheng et al., IEEE Transactions on Electron Devices, 2022). No measured shift was compared for Nb.", "limits": "There is no silicon channel, gate metal or fixed charge, and the layer was put at the interface by hand. The potentials have no explicit long-range electrostatics. PET-MAD's energies favour large dipoles more than r²SCAN's do, so it probably exaggerates differences between layers. The slab's free faces can set its gap. The melt's height is fixed by an assumed volume for each oxide, which the added thickness mostly repeats.", "note": "This is one small glass. Its step scatters from glass to glass by 0.6 to 1.2 V, depending on the layer, so only the mean of many is a prediction. A state's shares are as the DFT code divides it among the atoms, and another division would give other shares.", "zero_of_the_shifts": "The blank only adds HfO₂ to HfO₂, which should shift nothing, yet its vacuum step lies 0.26 ± 0.05 V from that of the stack with no layer, for an unknown cause. So the zero of these shifts is unsure by about that much, and those from the blank were mostly more negative than the measured ones.", "threshold_shift_of_all_cells_V": {"mean": 0.291, "standard_error": 0.074, "cells": 128, "mean_from_the_stack_with_no_layer": 0.556}, "r2SCAN": {"vacuum_step_hafnia_less_silica_eV": -0.552, "slab_gap_eV": 3.125, "highest_filled_state_shares": {"O": 0.95, "Si": 0.0, "Hf": 0.05, "Al": 0.0, "Nb": 0.0}, "lowest_empty_state_shares": {"O": 0.34, "Si": 0.02, "Hf": 0.0, "Al": 0.01, "Nb": 0.64}, "threshold_shift_V": -0.799, "largest_force_left_eV_per_angstrom": 0.118, "dopants": {"Al": {"effective_coordination_number": 4.08, "oxygen_bond_angstrom": 1.784, "share_of_its_oxygens_on_Si": 0.1, "share_of_its_oxygens_on_Hf": 0.65}, "Nb": {"effective_coordination_number": 4.23, "oxygen_bond_angstrom": 1.895, "share_of_its_oxygens_on_Si": 0.5, "share_of_its_oxygens_on_Hf": 0.12}}, "Si_O_Si_bridges": 44, "oxygens_on_one_Si": 8, "O_O_bonds": 0}, "structure_from_the_learned_potentials": {"cell_angstrom": [10.5, 10.5, 29.0], "elements": "O O O O Si O O Si O Si O Si O O O O O Si Si O O Si Si Si O Si O O O Si O O O Si Si O O O Si O Si O O Si O Si O O Si O O O O O Si O O O O O O Si O Si Si O O O Si O O Si O O Hf O O O O O Hf O Hf Hf O O O Hf Hf O Hf Hf O O Hf Hf O O O O O O O O O Hf O O Hf Hf O O O O O O O Hf O O O Hf Hf Hf O Hf Hf O O O Hf O O O Hf O O O Hf O Hf O Hf O Al O O O O Al Al Al O O O O O Nb Al O Al O O Nb O O", "tags": "1110101011001110101010100111111101010000011100000000000110011100111100011122121222121121222221111111221212212122121121211121112222122112211121221111111111111111111111", "positions_angstrom": [[3.283, 5.414, 11.588], [7.66, 7.392, 10.234], [9.585, 2.838, 12.03], [5.884, 2.443, 5.662], [0.604, 2.822, 11.472], [0.564, 1.267, 5.577], [6.966, 2.364, 12.279], [8.22, 1.629, 8.462], [9.108, 5.917, 9.143], [4.344, 5.093, 10.424], [4.979, 0.571, 7.428], [3.121, 4.092, 7.845], [10.019, 8.523, 12.711], [0.684, 8.807, 10.221], [1.467, 7.055, 12.106], [8.508, 2.124, 5.423], [9.366, 6.166, 11.909], [9.2, 8.319, 6.039], [1.65, 7.976, 9.17], [8.0, 7.351, 5.433], [5.586, 1.018, 9.946], [5.835, 0.018, 8.681], [8.455, 5.915, 10.622], [1.862, 1.843, 8.939], [3.276, 1.653, 5.793], [4.561, 7.738, 9.204], [8.308, 2.048, 9.995], [3.386, 4.909, 9.157], [0.975, 4.384, 11.231], [1.758, 5.793, 11.123], [7.726, 4.5, 10.928], [1.452, 6.422, 9.632], [7.012, 6.582, 7.71], [9.475, 7.061, 13.251], [3.934, 6.487, 6.332], [3.156, 8.389, 9.705], [9.583, 1.3, 7.659], [5.411, 6.386, 5.638], [4.66, 1.943, 6.612], [0.157, 7.94, 5.39], [6.974, 6.236, 6.109], [1.976, 9.684, 12.346], [3.182, 1.883, 9.864], [8.122, 2.96, 11.323], [1.915, 0.639, 7.848], [9.534, 1.0, 6.056], [1.792, 3.168, 7.977], [2.84, 7.321, 5.473], [8.152, 7.243, 8.671], [7.395, 0.229, 8.274], [2.162, 9.77, 5.587], [4.149, 7.168, 7.774], [7.429, 4.682, 5.791], [3.195, 5.057, 6.557], [1.643, 8.293, 5.97], [4.348, 1.609, 12.178], [5.128, 6.501, 10.126], [9.048, 9.944, 5.788], [7.467, 2.858, 7.704], [6.807, 10.11, 13.009], [5.073, 3.654, 10.626], [7.316, 5.948, 14.917], [4.41, 3.12, 7.701], [1.981, 0.748, 6.202], [4.58, 2.084, 10.634], [0.685, 1.969, 10.064], [5.612, 8.964, 9.05], [1.601, 2.097, 12.554], [7.337, 3.072, 6.096], [9.196, 7.953, 7.642], [1.437, 8.235, 7.567], [0.894, 8.555, 11.833], [3.414, 9.107, 16.856], [10.297, 1.103, 19.248], [2.15, 0.564, 23.182], [0.397, 6.962, 23.606], [3.795, 3.728, 16.234], [2.153, 9.81, 21.598], [7.34, 0.57, 18.814], [5.651, 9.818, 21.594], [9.149, 0.565, 23.18], [5.65, 7.29, 21.795], [9.113, 10.035, 19.534], [5.65, 0.567, 23.178], [7.228, 5.893, 19.627], [7.828, 7.197, 13.786], [5.65, 2.041, 21.788], [7.138, 1.729, 17.153], [7.401, 8.404, 22.078], [7.401, 4.522, 23.551], [5.65, 5.817, 23.183], [0.402, 3.15, 22.08], [3.901, 4.521, 23.555], [0.35, 3.813, 19.833], [7.42, 7.296, 18.187], [9.8, 4.928, 15.824], [5.614, 5.967, 17.7], [4.108, 5.87, 19.685], [2.103, 1.234, 17.38], [0.711, 5.934, 16.882], [0.4, 4.52, 23.551], [9.151, 7.286, 21.785], [0.779, 3.606, 15.824], [7.403, 6.964, 23.605], [5.865, 3.158, 17.862], [7.401, 3.154, 22.077], [2.15, 7.283, 21.792], [7.409, 8.664, 19.938], [3.899, 8.402, 22.082], [8.966, 4.623, 19.502], [7.4, 9.772, 23.553], [0.399, 9.769, 23.549], [7.42, 3.393, 19.982], [2.15, 2.033, 21.79], [4.288, 0.915, 19.358], [0.632, 9.274, 16.802], [3.898, 6.963, 23.61], [5.725, 4.563, 19.43], [9.151, 2.036, 21.79], [9.349, 6.444, 18.687], [3.883, 3.422, 19.802], [2.304, 4.908, 19.624], [3.9, 3.153, 22.08], [3.947, 7.349, 18.278], [3.279, 6.124, 16.639], [0.29, 2.344, 17.84], [2.15, 5.813, 23.183], [5.65, 4.568, 21.596], [3.9, 1.713, 23.606], [3.902, 9.771, 23.555], [3.864, 2.237, 17.965], [7.399, 1.714, 23.604], [9.148, 9.813, 21.595], [5.342, 0.715, 17.006], [5.578, 9.987, 19.513], [9.151, 4.563, 21.594], [0.4, 1.711, 23.609], [0.122, 8.66, 19.828], [0.343, 7.612, 18.079], [1.986, 6.829, 18.928], [9.15, 5.816, 23.177], [9.148, 3.713, 17.624], [0.401, 8.399, 22.077], [2.152, 4.562, 21.599], [4.763, 5.223, 16.244], [6.822, 1.684, 15.088], [10.264, 6.342, 14.415], [5.754, 5.685, 14.912], [1.806, 0.318, 14.856], [7.339, 8.945, 14.254], [9.494, 9.91, 16.39], [5.076, 9.555, 16.405], [8.873, 8.873, 17.764], [5.97, 8.744, 15.232], [4.326, 0.468, 14.263], [5.732, 8.606, 17.883], [9.254, 1.136, 16.821], [2.646, 0.672, 13.297], [2.086, 10.198, 16.507], [7.988, 6.447, 16.35], [2.139, 4.669, 16.5], [2.078, 3.688, 18.046], [8.772, 9.504, 14.947], [6.045, 1.177, 13.49], [4.119, 8.575, 19.894], [8.179, 4.628, 14.618]]}, "structure_after_r2SCAN": {"cell_angstrom": [10.5, 10.5, 29.0], "elements": "O O O O Si O O Si O Si O Si O O O O O Si Si O O Si Si Si O Si O O O Si O O O Si Si O O O Si O Si O O Si O Si O O Si O O O O O Si O O O O O O Si O Si Si O O O Si O O Si O O Hf O O O O O Hf O Hf Hf O O O Hf Hf O Hf Hf O O Hf Hf O O O O O O O O O Hf O O Hf Hf O O O O O O O Hf O O O Hf Hf Hf O Hf Hf O O O Hf O O O Hf O O O Hf O Hf O Hf O Al O O O O Al Al Al O O O O O Nb Al O Al O O Nb O O", "tags": "1110101011001110101010100111111101010000011100000000000110011100111100011122121222121121222221111111221212212122121121211121112222122112211121221111111111111111111111", "positions_angstrom": [[3.239, 5.485, 11.593], [7.608, 7.438, 10.204], [9.571, 2.902, 12.006], [5.884, 2.443, 5.662], [0.583, 2.93, 11.432], [0.564, 1.267, 5.577], [6.937, 2.506, 12.256], [8.22, 1.629, 8.462], [9.14, 5.979, 9.205], [4.295, 5.116, 10.432], [4.979, 0.571, 7.428], [3.121, 4.092, 7.845], [9.927, 8.731, 12.57], [0.728, 8.931, 10.193], [1.403, 7.173, 12.102], [8.508, 2.124, 5.423], [9.187, 6.307, 12.013], [9.2, 8.319, 6.039], [1.669, 8.05, 9.171], [8.0, 7.351, 5.433], [5.576, 1.021, 9.948], [5.835, 0.018, 8.681], [8.414, 5.997, 10.657], [1.862, 1.843, 8.939], [3.276, 1.653, 5.793], [4.565, 7.751, 9.198], [8.294, 2.074, 9.99], [3.341, 4.908, 9.166], [0.901, 4.508, 11.22], [1.719, 5.898, 11.138], [7.72, 4.555, 10.884], [1.457, 6.506, 9.639], [7.012, 6.582, 7.71], [9.306, 7.364, 13.232], [3.934, 6.487, 6.332], [3.182, 8.445, 9.692], [9.583, 1.3, 7.659], [5.411, 6.386, 5.638], [4.66, 1.943, 6.612], [0.157, 7.94, 5.39], [6.974, 6.236, 6.109], [1.933, 9.803, 12.405], [3.175, 1.858, 9.862], [8.115, 3.027, 11.292], [1.915, 0.639, 7.848], [9.534, 1.0, 6.056], [1.792, 3.168, 7.977], [2.84, 7.321, 5.473], [8.152, 7.243, 8.671], [7.395, 0.229, 8.274], [2.162, 9.77, 5.587], [4.149, 7.168, 7.774], [7.429, 4.682, 5.791], [3.195, 5.057, 6.557], [1.643, 8.293, 5.97], [4.33, 1.656, 12.184], [5.101, 6.505, 10.119], [9.048, 9.944, 5.788], [7.467, 2.858, 7.704], [6.749, 10.355, 12.994], [5.02, 3.673, 10.63], [7.072, 6.45, 14.941], [4.41, 3.12, 7.701], [1.981, 0.748, 6.202], [4.568, 2.094, 10.625], [0.677, 2.044, 10.045], [5.625, 8.963, 9.021], [1.639, 2.26, 12.484], [7.337, 3.072, 6.096], [9.196, 7.953, 7.642], [1.437, 8.235, 7.567], [0.868, 8.69, 11.816], [3.205, 9.723, 16.778], [10.027, 1.728, 19.283], [1.832, 1.258, 23.158], [0.08, 7.656, 23.582], [3.51, 4.361, 16.2], [1.836, 10.505, 21.574], [7.059, 1.235, 18.802], [5.333, 10.512, 21.57], [8.831, 1.259, 23.156], [5.333, 7.985, 21.771], [8.816, 10.669, 19.512], [5.332, 1.262, 23.154], [6.917, 6.565, 19.585], [7.686, 7.623, 13.775], [5.332, 2.735, 21.764], [6.883, 2.371, 17.176], [7.084, 9.099, 22.054], [7.083, 5.216, 23.527], [5.332, 6.511, 23.159], [0.084, 3.844, 22.056], [3.584, 5.216, 23.53], [0.049, 4.467, 19.803], [7.107, 7.96, 18.139], [9.532, 5.433, 15.893], [5.317, 6.632, 17.642], [3.813, 6.536, 19.638], [1.837, 1.838, 17.356], [0.409, 6.468, 16.951], [0.082, 5.214, 23.527], [8.833, 7.98, 21.761], [0.516, 4.146, 15.862], [7.086, 7.659, 23.581], [5.587, 3.818, 17.824], [7.083, 3.848, 22.053], [1.832, 7.977, 21.768], [7.109, 9.33, 19.907], [3.581, 9.097, 22.058], [8.655, 5.276, 19.49], [7.083, 10.466, 23.529], [0.081, 10.464, 23.524], [7.104, 4.067, 19.961], [1.833, 2.727, 21.766], [4.002, 1.578, 19.343], [0.406, 9.885, 16.866], [3.58, 7.657, 23.586], [5.419, 5.237, 19.401], [8.834, 2.73, 21.766], [9.035, 7.085, 18.67], [3.595, 4.095, 19.785], [2.014, 5.566, 19.597], [3.582, 3.848, 22.056], [3.668, 8.017, 18.234], [2.97, 6.748, 16.608], [0.033, 2.947, 17.874], [1.832, 6.508, 23.159], [5.332, 5.263, 21.572], [3.582, 2.407, 23.582], [3.584, 10.466, 23.531], [3.593, 2.88, 17.952], [7.081, 2.409, 23.579], [8.83, 10.508, 21.571], [5.067, 1.386, 16.982], [5.267, 10.625, 19.486], [8.833, 5.257, 21.57], [0.082, 2.406, 23.585], [-0.198, 9.29, 19.81], [0.048, 8.221, 18.086], [1.7, 7.5, 18.915], [8.832, 6.51, 23.153], [8.829, 4.268, 17.639], [0.083, 9.094, 22.053], [1.835, 5.256, 21.574], [4.462, 5.863, 16.207], [6.706, 1.992, 15.084], [10.1, 6.743, 14.44], [5.496, 6.291, 14.88], [1.654, 0.737, 14.82], [7.342, 9.355, 14.334], [9.291, 10.518, 16.369], [4.843, 10.248, 16.261], [8.58, 9.512, 17.712], [6.027, 9.362, 15.401], [4.251, 0.663, 14.396], [5.433, 9.269, 17.875], [9.027, 1.723, 16.812], [2.603, 0.834, 13.304], [1.852, 10.788, 16.535], [7.735, 7.009, 16.343], [1.864, 5.262, 16.492], [1.819, 4.294, 18.047], [8.823, 9.947, 14.869], [5.988, 1.4, 13.508], [3.806, 9.244, 19.86], [7.886, 5.091, 14.703]]}, "run_times": ["melt and quench of 2 cells with the learned potential PET-MAD, 64 runs (166 atoms): 2,433 to 7,485 s each on 4 vCPUs (AMD EPYC, Intel Xeon).", "r²SCAN relaxation, 128 runs (166 atoms): 93 to 1,123 s each on 16 vCPUs (AMD EPYC, Intel Xeon).", "HSE06 single point, 4 runs (166 atoms): 483 to 681 s each on 16 vCPUs (AMD EPYC)."]}